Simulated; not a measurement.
{"formula": "Ca4Sb3", "space_group": "I-43d", "property": "plasma frequency and Fermi velocity", "method": {"name": "r²SCAN+rVV10", "program": "The DFT code and BoltzTraP2 26.3.1", "known_error": "In our tests on 28 metals, its plasma frequencies missed the measured ones by 13% in the median and were mostly too high, most of all in the magnets Fe and FeSn, at 1.7 and 2.6 times the measured."}, "notes": ["BoltzTraP2 interpolated the bands from 29 irreducible k-points. The sums over the Fermi surface are at 300 K, without spin–orbit coupling. The plasma frequency is Drude's, unscreened. All electrons are taken to have one mean free path λ, which isn't calculated. Correlations that make electrons heavier are left out."], "structure": {"cell": {"a": 9.426}, "sites": [["Ca", "16c", 0.0744, 0.0744, 0.0744], ["Sb", "12a", 0.375, 0, 0.25]], "relaxed_in": "r²SCAN+rVV10", "starting_structure": "a calculated one, made by putting other elements into a structure from the Materials Project or the Crystallography Open Database and relaxing it with the learned potential PET-OMat"}, "values": {"plasma_frequency_eV": 1.94, "rms_fermi_velocity_1e5_m_per_s": 2.35, "resistivity_times_mean_free_path_1e-16_ohm_m2": 35.0}, "ground_state": {"method": "r²SCAN+rVV10", "program": "dft", "energy_above_hull_meV_per_atom": 25, "magnetic_order": "none"}, "notes_on_the_results": {"notes": ["On their own k-mesh, these sums have 0.78 states per eV and atom at the Fermi level.", "The remaining notes are on the crystal's structure and ground state.", "The crystal lies 25 meV per atom above another structure of this formula, one built by analogy with a form of Ca₄As₃, in space group Pbam."]}, "run_times": {"this_property": ["r²SCAN+rVV10 single point with band energies, 3 runs (14 atoms, 5×5×5 k-mesh): from 6 s (bands at 16 k-points) to 31 s (bands at 320 k-points) on 16 vCPUs, summing to 52 s.", "BoltzTraP2, band interpolation and Boltzmann transport, 2 runs (14 atoms, 6 bands): 3 s (16 irreducible k-points) and 3 s (29 irreducible k-points) on 4 vCPUs (AMD EPYC).", "Together these used 14 vCPU-minutes."]}}